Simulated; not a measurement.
{"formula": "ScNi4Sb", "space_group": "F-43m", "property": "orbital make-up of the electronic states", "method": {"name": "r²SCAN, with Löwdin's projections of the states", "program": "our DFT code", "known_error": "In our tests on 61 crystals, our DFT code and VASP agreed within 0.05 eV on a centre and 1 point on a share nine times in ten, but another choice of orbitals often changes a share by 10 to 60% of itself, and typically moves a centre by 0.1 eV, or by 0.3 for an early metal's d and 0.7 for a metal's p."}, "notes": ["Our DFT code projects the states on free atoms' orbitals, made orthogonal by Löwdin's method, and our own script averages over energy, so counts and shares are approximate.", "A shell's centre is the mean energy of the middle 80% of its filled states, over all its element's atoms, and its marks are the means around their 10% and 90% points. Its count includes its share of the bonds, so a formally empty shell has one too.", "Energies are from the Fermi level, and states are counted down to −12 eV, or −17 for Sc 3d, Sb 5s and Sb 5p. A shell may have gaps between its marks, so its centre is a mean and needn't be a level. Weight in a distant band can pull a mark far out, and the centre too.", "Densities of states are of both spins, and are converged to about 5%, except beside narrow peaks and in dips. Those at the Fermi level are averaged over about 0.1 eV, so beside a steep edge they take in its tail.", "The rest of the states lies in shells that aren't named, such as most elements' outer s, or in no orbital, as between the atoms. Most metals' empty p shells aren't projected on, so their neighbours' counts and shares take in part of that weight.", "The d shell of Sc is wide enough to take in part of the neighbours' states, so its weight in the filled states and at the Fermi level can be too high.", "These states are calculated without spin–orbit coupling, which would split Sb 5p."], "caution": "The crystal's structure or ground state is in some doubt; see the notes after the results.", "values": {"filled_shells": {"Sc 3d": {"electrons_per_atom": 2.0, "centre_eV": -2.76, "lower_mark_eV": -6.3, "upper_mark_eV": -0.7}, "Ni 3d": {"electrons_per_atom": 8.9, "centre_eV": -2.0, "lower_mark_eV": -3.7, "upper_mark_eV": -0.7}, "Sb 5s": {"electrons_per_atom": 1.6, "centre_eV": -10.67, "lower_mark_eV": -11.6, "upper_mark_eV": -4.1}, "Sb 5p": {"electrons_per_atom": 3.7, "centre_eV": -4.78, "lower_mark_eV": -6.9, "upper_mark_eV": -1.2}}, "states_at_the_fermi_level_per_eV_per_atom": 0.56, "mean_states_per_eV_per_atom_in_ranges_from_the_fermi_level": {"−1.5 to 0 eV": 1.68, "−0.3 to 0 eV": 0.75, "0 to 0.3 eV": 0.86, "0 to 1.5 eV": 0.5}, "shares_at_the_fermi_level_percent": {"Ni 3d": 80, "Sb 5p": 9, "Sc 3d": 5, "the rest": 6}, "states_at_the_fermi_level_per_eV_per_atom_of_its_element": {"Sc 3d": 0.18, "Ni 3d": 0.67, "Sb 5s": 0.004, "Sb 5p": 0.3}}, "structure": {"cell": {"a": 6.848}, "sites": [["Sc", "4a", 0, 0, 0], ["Ni", "16e", 0.6254, 0.6254, 0.6254], ["Sb", "4c", 0.25, 0.25, 0.25]], "relaxed_in": "r²SCAN", "starting_structure": "a calculated one from the Alexandria database"}, "ground_state": {"method": "r²SCAN", "program": "our DFT code", "energy_above_hull_meV_per_atom": 152, "magnetic_order": "antiferromagnetic", "kind_of_order_is_decided_in_this_method": false}, "notes_on_the_results": {"notes": ["Within 1.5 eV of the Fermi level the density of states, per eV and atom and averaged over about 0.1 eV, is highest (2.93) at −1.20 eV. It stays above half of that from −1.43 to −0.68 eV. Within 1.5 eV of the Fermi level it is lowest (0.071) at +0.55 eV.", "The remaining notes are on the crystal's structure and ground state.", "The magnetic order is undecided, since the lowest states are too close to rank with confidence. DFT often gives a metal weak moments that the real one lacks, so this one's may not be real.", "In its magnetic order, a distortion strains the crystal by up to 0.3%, which is averaged out in the structure that is given."]}, "run_times": {"this_property": ["Our DFT code, r²SCAN single point with density of states (12 atoms, 9×9×9 k-mesh, 16×16×16 k-mesh for the density of states, spin-polarised): 3.1 min on 16 vCPUs (AMD EPYC)."]}}